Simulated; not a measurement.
{"formula": "Sr2NiAs2", "space_group": "C2/m", "property": "Bader charges", "method": {"name": "r²SCAN, with Bader's analysis of the density", "program": "our DFT code", "known_error": "In our tests on over 100 crystals, our DFT code's and VASP's mean charges of an element differed by 0.01 e in the median, and by about 0.3 e at most, in perchlorates, where our DFT code's match a calculation with all the electrons."}, "notes": ["Sites are numbered by element in the order of the structure's list, and are given only where an element's atoms differ by 0.05 e or more.", "A Bader charge is not an oxidation state: in a salt it's usually smaller, and in an alloy it also counts how the atoms share the space.", "Our own script averages the atoms' charges, and gives any maximum of the density on a bond between two like atoms of a non-metal or metalloid to those atoms.", "Electrons between the atoms, as in an electride, count as an atom's unless the density has a maximum there."], "values": {"mean_charges_e": {"Sr": 1.39, "Ni": -0.31, "As": -1.24}, "charges_of_unlike_sites_e": {"As1": -0.92, "As2": -1.55}, "mean_basin_volumes_Å3": {"Sr": 19.8, "Ni": 18.6, "As": 32.0}}, "structure": {"cell": {"a": 11.469, "b": 4.086, "c": 11.033, "beta": 108.99}, "sites": [["Sr", "4i", 0.0866, 0, 0.4007], ["Sr", "4i", 0.3079, 0, 0.8641], ["Ni", "4i", 0.4268, 0, 0.1811], ["As", "4i", 0.043, 0, 0.9033], ["As", "4i", 0.3472, 0, 0.3487]], "relaxed_in": "r²SCAN", "starting_structure": "a calculated one from the Alexandria database"}, "ground_state": {"method": "r²SCAN", "program": "our DFT code", "energy_above_hull_meV_per_atom": 54, "magnetic_order": "none"}, "run_times": {"this_property": ["Our DFT code, r²SCAN single point with Bader charges (10 atoms, 400 k-points): 12 s on 16 vCPUs (AMD EPYC)."]}}